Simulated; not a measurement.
{"formula": "NbRhAuZn", "space_group": "P4mm", "property": "relaxed structure and formation energy", "method": {"name": "r²SCAN", "program": "dft", "known_error": "On alloys and other crystals with few anions or none in our tests, it missed measured formation enthalpies by 0.05 eV per atom and volumes by 1.5% on average. Its competing phases and elements may have used any of our builds. Put on one zero, their energies agreed within 0.13 meV per atom in nine of ten, but about one magnetic run in fifty ended in another state."}, "notes": ["A learned potential took the relaxation's first steps, and DFT finished it. No distortion of lower symmetry was looked for, except any that an order of spins or orbitals brings, so the crystal may be unstable against one.", "The values with spin–orbit coupling rest on a further run, with no atom moved. All the others leave it out.", "The hull is built from a list of measured and predicted phases of these elements, in the same method. Most of those were relaxed by a learned potential and then loosely by DFT, which in a few left the potential's cell as it was.", "In our tests the cohesive energies of 22 transition metals missed by 0.4 eV per atom on average, and a compound carries its elements' errors in proportion.", "The states at the Fermi level are averaged over about 0.1 eV.", "The formation energy is relative to bcc Nb, fcc Rh, fcc Au and hcp Zn.", "Our list of phases has no other structure of this formula, so none was compared."], "structure": {"cell": {"a": 2.912, "c": 7.298}, "sites": [["Nb", "1a", 0, 0, 0], ["Rh", "1b", 0.5, 0.5, 0.2457], ["Au", "1b", 0.5, 0.5, 0.7119], ["Zn", "1a", 0, 0, 0.4619]], "relaxed_in": "r²SCAN", "before_relaxation": {"source": "a calculated one from the Alexandria database", "space_group": "P4mm", "cell": {"a": 2.94, "c": 7.383}, "sites": [["Nb", "1a", 0, 0, 0], ["Rh", "1b", 0.5, 0.5, 0.2451], ["Au", "1b", 0.5, 0.5, 0.7156], ["Zn", "1a", 0, 0, 0.4642]]}}, "values": {"formation_energy_eV_per_atom": -0.376, "energy_above_hull_meV_per_atom": 25, "cohesive_energy_eV_per_atom": 4.57, "band_gap_eV": 0.0, "states_at_fermi_level_per_eV_per_atom": 0.41, "unenhanced_sommerfeld_coefficient_mJ_per_K2_per_mol_of_atoms": 0.96, "density_g_per_cm3": 12.29, "volume_Å3_per_atom": 15.47, "magnetic_order": "none", "formation_energy_with_spin_orbit_eV_per_atom": -0.386, "band_gap_with_spin_orbit_eV": 0.0, "states_at_fermi_level_with_spin_orbit_per_eV_per_atom": 0.41, "dimensions_of_bonding": 3, "is_polar": true, "nearest_neighbours_Å": {"Rh–Zn": 2.59, "Nb–Rh": 2.73, "Au–Zn": 2.75}, "neighbours": {"Nb": "4 Rh at 2.73 Å, 4 Nb at 2.91 Å and 4 Au at 2.94 Å", "Rh": "4 Zn at 2.59 Å, 4 Nb at 2.73 Å and 4 Rh at 2.91 Å [cuboctahedron]", "Au": "4 Zn at 2.75 Å, 4 Au at 2.91 Å and 4 Nb at 2.94 Å [cuboctahedron]", "Zn": "4 Rh at 2.59 Å, 4 Au at 2.75 Å and 4 Zn at 2.91 Å [cuboctahedron]"}, "shortest_distances_of_other_pairs_Å": {"Nb–Zn": 3.37, "Rh–Au": 3.4}, "lowest_mixture_of_other_formulas": [{"formula": "NbRh2Zn", "space_group": "I4/mmm", "share_of_atoms": 0.5, "formation_energy_eV_per_atom": -0.595, "structure_is_from": "OQMD"}, {"formula": "AuZn", "space_group": "P2_13", "share_of_atoms": 0.25, "formation_energy_eV_per_atom": -0.232, "structure_is_by_analogy": true}, {"formula": "Nb3Au2", "space_group": "I4/mmm", "share_of_atoms": 0.156, "formation_energy_eV_per_atom": -0.193, "structure_is_from": "the Materials Project"}, {"formula": "NbAu2", "space_group": "P6/mmm", "share_of_atoms": 0.094, "formation_energy_eV_per_atom": -0.168, "structure_is_from": "the Materials Project"}], "energy_above_that_mixture_meV_per_atom": 25}, "notes_on_the_results": {"notes": ["The AuZn in the mixture lies 10 meV per atom below a measured form, which is in space group Pm-3m (COD 1510322).", "No lower state came from starting with parallel or opposed spins."]}, "run_times": {"relaxation_and_ground_state": ["The learned potential PET-MAD, first guess at the structure, which DFT may not use (4 atoms): 9 s on 4 vCPUs (Intel Xeon).", "r²SCAN single point, 10 runs: from 5 s (4 atoms, 486 k-points, light settings) to 26 s (8 atoms, 288 k-points, spin-polarised, light settings) on 4 vCPUs (AMD EPYC), summing to 2.3 min.", "r²SCAN relaxation (4 atoms, 588 k-points, 6 steps): 19 s on 4 vCPUs (AMD EPYC).", "r²SCAN relaxation (4 atoms, 3,468 k-points, 6 steps): 16 s on 16 vCPUs (AMD EPYC).", "r²SCAN single point with band energies (4 atoms, 726 k-points, bands at 325 k-points): 16 s on 4 vCPUs (AMD EPYC).", "r²SCAN single point with density of states (4 atoms, 2,250 k-points): 26 s on 4 vCPUs (AMD EPYC).", "r²SCAN+SOC single point with density of states (4 atoms, 2,250 k-points): 26 s on 16 vCPUs (AMD EPYC).", "Together these used 25 vCPU-minutes."]}}